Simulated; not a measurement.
{"material": "amorphous SiO₂/largely crystalline HfO₂ with an oxide layer of 50% Be and 50% Ho, at 10.9×10¹⁴ cations/cm²", "family": "thinner and thicker dipole layers between amorphous silica and largely crystalline hafnia", "design": {"dopant": "Ho", "codopant": "Be", "share": 50, "cations": 12}, "added_cations_1e14_per_cm2": {"Be": 5.44, "Ho": 5.44}, "method": "Learned potentials made this structure. NEP89 quenched the two films, and PET-MAD relaxed them, and then, with every mass set to 25 u, melted the middle of the stack at 5000 K, held it at 3200 K for 4.5 ps, cooled it to 1400 K in 9 ps and then to 100 K, and relaxed it. r²SCAN in our DFT code at 500 eV (PAW, Γ point, dipole correction) then relaxed it for up to 12 steps, towards 0.12 eV/Å. Atoms tagged 0 stayed where the potentials put them, and those tagged 2 moved as one body. The undoped stacks' and crystalline oxides' values were calculated beforehand in our DFT code, with the same PAW files. A threshold shift is the vacuum step of a blank, which is the same stack with a layer of HfO₂, less this stack's. The learned potential is poor for open 4f shells, so it melted Y in place of Ho, and only the DFT relaxation tells the two apart. There Ho is trivalent, with its 4f electrons held in the core, so their levels are left out of the gap. The blank's layer has as many cations as this one. What HSE06 adds to the blank is taken from a blank with eight. No cell was tested for whether bonds still join the silica to the hafnia.", "check_against_measurements": "At this dose the method failed its check. With La, Al and Y, mean shifts from the blank were 0.37 V off, where predicting no shift gives 0.29, though the three came out in the measured order. From the stack with no layer, which wasn't the check's zero, they were 0.20 V off. The measured values were interpolated or scaled from other doses, and the other elements and quantities are unchecked at this one. No measured shift was compared for Be. No measured shift was compared for Ho.", "limits": "There is no silicon channel, gate metal or fixed charge, and the layer was put at the interface by hand. The potentials have no explicit long-range electrostatics. PET-MAD's energies favour large dipoles more than r²SCAN's do, so it probably exaggerates differences between layers. The slab's free faces can set its gap. The melt's height is fixed by an assumed volume for each oxide, which the added thickness mostly repeats.", "note": "This is one small glass. Its step scatters from glass to glass by 0.6 to 1.2 V, depending on the layer, so only the mean of many is a prediction. A state's shares are as our DFT code divides it among the atoms, and another division would give other shares.", "caution": "Some of these results are doubtful; see the notes after them.", "zero_of_the_shifts": "The blank only adds HfO₂ to HfO₂, which should shift nothing, yet its vacuum step lies 0.41 ± 0.05 V from that of the stack with no layer, for an unknown cause. So the zero of these shifts is unsure by about that much, and those from the blank were mostly more negative than the measured ones. This layer's mean shift is negative from the blank and positive from the stack with no layer, so the calculation doesn't show which way it moves a threshold.", "threshold_shift_of_all_cells_V": {"mean": -0.375, "standard_error": 0.075, "cells": 128, "mean_from_the_stack_with_no_layer": 0.035}, "r2SCAN": {"vacuum_step_hafnia_less_silica_eV": -2.638, "slab_gap_eV": 3.427, "highest_filled_state_shares": {"Si": 0.02, "O": 0.95, "Hf": 0.0, "Be": 0.02, "Ho": 0.01}, "lowest_empty_state_shares": {"Si": 0.0, "O": 0.39, "Hf": 0.61, "Be": 0.0, "Ho": 0.0}, "threshold_shift_V": 1.29, "largest_force_left_eV_per_angstrom": 0.104, "dopants": {"Be": {"effective_coordination_number": 2.82, "oxygen_bond_angstrom": 1.54, "share_of_its_oxygens_on_Si": 0.72, "share_of_its_oxygens_on_Hf": 0.17}, "Ho": {"effective_coordination_number": 5.73, "oxygen_bond_angstrom": 2.28, "share_of_its_oxygens_on_Si": 0.26, "share_of_its_oxygens_on_Hf": 0.67}}, "Si_O_Si_bridges": 41, "oxygens_on_one_Si": 14, "O_O_bonds": 0}, "structure_from_the_learned_potentials": {"cell_angstrom": [10.5, 10.5, 29.0], "elements": "Si O Si Si Si O O O O Si O O Si O O O O O Si O O Si O O Si Si O Si O Si O O O O Si O O Si O Si O O O Si Si O Si Si Si O Si O O O Si O O O O O O O O Si O O O O O Si O O O Hf Hf Hf Hf Hf Hf O Hf O Hf O O O O O Hf Hf O O O O Hf O O O Hf O O O O O Hf O O O O Hf Hf Hf Hf O O O O O O O O Hf O Hf O O O Hf O O O O Hf O O O O Hf O Hf O O Hf O O O O Be Be O O O O Ho Be Ho O O O O O Be Ho O Ho O Ho Be O Ho Be", "tags": "111101100011101111100011001001100010010001111001001111000110010000110111121221211111212122211222211112121211212212112211112112211122112222221222111111111111111111111111111", "positions_angstrom": [[9.828, 6.435, 13.854], [8.921, 0.345, 12.34], [5.708, 8.951, 10.994], [2.065, 6.845, 9.153], [8.864, 7.868, 6.215], [0.652, 0.066, 11.156], [1.625, 4.623, 11.495], [5.533, 2.681, 6.553], [7.373, 4.471, 5.913], [2.384, 2.802, 8.768], [2.962, 6.268, 12.985], [0.956, 5.641, 8.981], [6.458, 3.019, 12.961], [10.433, 10.126, 8.444], [2.031, 7.177, 10.723], [8.954, 1.054, 9.77], [4.754, 10.034, 10.23], [3.326, 1.728, 9.553], [8.192, 7.93, 9.376], [9.747, 3.645, 5.264], [7.304, 3.575, 8.357], [9.928, 2.061, 5.644], [7.092, 4.149, 13.977], [10.432, 7.628, 14.845], [4.35, 5.27, 8.673], [6.373, 3.944, 7.063], [0.271, 6.574, 12.541], [0.784, 9.171, 7.431], [3.167, 4.187, 8.553], [3.724, 1.71, 13.717], [2.66, 1.218, 12.666], [6.188, 0.344, 5.534], [8.029, 0.079, 7.379], [1.421, 7.861, 8.117], [0.507, 3.564, 10.986], [2.064, 2.247, 7.305], [4.922, 0.519, 7.887], [6.437, 3.444, 9.877], [10.311, 8.581, 6.294], [8.949, 4.845, 6.046], [3.718, 6.763, 8.752], [4.452, 0.487, 14.57], [8.269, 6.54, 13.579], [9.848, 5.326, 9.098], [4.701, 0.906, 9.424], [1.906, 10.106, 6.748], [2.13, 1.106, 6.172], [9.586, 10.445, 10.884], [5.07, 1.144, 6.386], [5.334, 5.141, 7.404], [4.371, 7.169, 13.049], [3.006, 2.709, 14.845], [5.873, 1.934, 9.847], [8.9, 6.501, 9.684], [7.746, 10.481, 5.774], [3.649, 1.097, 5.588], [9.071, 6.394, 5.54], [5.334, 4.668, 9.87], [9.69, 4.262, 10.339], [9.815, 1.931, 7.273], [0.899, 1.515, 5.173], [6.994, 3.456, 11.454], [9.45, 4.824, 7.602], [9.256, 0.728, 8.212], [8.181, 7.773, 7.7], [7.981, 8.925, 5.334], [4.884, 2.7, 13.07], [0.254, 2.517, 12.202], [8.751, 1.072, 5.056], [1.718, 6.173, 11.96], [6.669, 8.162, 9.893], [1.091, 2.804, 9.687], [1.856, 9.156, 19.591], [7.014, 9.101, 23.514], [5.402, 7.614, 17.567], [8.764, 6.517, 22.415], [5.262, 1.265, 22.413], [3.586, 5.153, 19.775], [5.262, 6.515, 22.417], [0.574, 1.318, 14.992], [6.828, 4.969, 19.89], [6.792, 0.9, 18.136], [8.765, 1.938, 17.899], [1.706, 6.025, 16.097], [1.761, 10.396, 23.884], [1.915, 3.781, 19.998], [0.017, 5.108, 21.936], [1.798, 6.275, 20.282], [0.013, 9.104, 23.515], [1.762, 6.515, 22.42], [0.009, 10.358, 21.931], [1.651, 1.085, 20.26], [3.585, 3.788, 18.106], [3.511, 10.353, 21.929], [0.013, 3.852, 23.517], [7.014, 2.378, 22.125], [1.76, 2.702, 23.941], [3.706, 6.627, 18.304], [8.712, 7.302, 18.443], [3.485, 1.19, 18.343], [8.77, 5.948, 20.159], [8.764, 7.953, 23.942], [10.163, 4.911, 14.496], [5.262, 10.394, 23.886], [6.985, 9.991, 19.647], [0.014, 7.634, 22.125], [8.984, 3.289, 16.292], [10.191, 3.366, 18.729], [8.761, 10.394, 23.89], [3.52, 10.289, 19.832], [8.764, 1.266, 22.415], [3.513, 9.101, 23.513], [10.424, 10.069, 19.702], [1.762, 7.955, 23.944], [5.311, 0.98, 20.267], [5.262, 5.955, 16.288], [7.015, 10.351, 21.93], [3.512, 7.628, 22.128], [7.316, 3.463, 18.554], [8.724, 8.843, 20.061], [5.027, 9.054, 19.277], [5.254, 2.384, 18.548], [0.012, 2.386, 22.122], [1.741, 2.387, 18.578], [10.169, 8.728, 18.006], [7.014, 7.628, 22.126], [8.76, 5.144, 23.887], [10.397, 4.847, 16.503], [8.753, 0.933, 19.925], [5.191, 9.185, 16.284], [5.263, 2.702, 23.939], [3.509, 5.101, 21.933], [0.217, 4.916, 19.919], [5.268, 6.238, 20.381], [7.01, 5.102, 21.931], [3.512, 2.379, 22.126], [5.261, 5.143, 23.889], [3.511, 3.85, 23.517], [8.764, 2.702, 23.942], [1.76, 1.267, 22.411], [5.186, 3.75, 20.035], [5.263, 7.953, 23.94], [7.013, 3.85, 23.515], [1.762, 5.145, 23.896], [6.489, 9.769, 12.132], [7.184, 1.625, 13.561], [7.233, 8.645, 18.015], [1.369, 7.448, 15.442], [6.983, 5.748, 13.488], [1.811, 8.697, 16.241], [1.388, 3.282, 16.67], [5.552, 6.153, 13.409], [8.551, 0.69, 16.177], [6.32, 0.652, 15.878], [1.312, 1.132, 11.99], [7.043, 4.64, 16.39], [0.143, 6.05, 18.283], [8.756, 6.057, 16.718], [5.664, 2.726, 16.545], [4.718, 7.837, 11.609], [3.977, 8.266, 14.132], [4.312, 9.419, 14.975], [9.42, 2.329, 14.025], [0.179, 0.867, 18.017], [3.478, 4.645, 16.064], [9.045, 9.006, 10.269], [10.492, 9.932, 16.069], [7.433, 0.309, 12.576], [6.829, 6.198, 18.327], [1.746, 7.561, 18.114], [1.638, 2.32, 15.436]]}, "structure_after_r2SCAN": {"cell_angstrom": [10.5, 10.5, 29.0], "elements": "Si O Si Si Si O O O O Si O O Si O O O O O Si O O Si O O Si Si O Si O Si O O O O Si O O Si O Si O O O Si Si O Si Si Si O Si O O O Si O O O O O O O O Si O O O O O Si O O O Hf Hf Hf Hf Hf Hf O Hf O Hf O O O O O Hf Hf O O O O Hf O O O Hf O O O O O Hf O O O O Hf Hf Hf Hf O O O O O O O O Hf O Hf O O O Hf O O O O Hf O O O O Hf O Hf O O Hf O O O O Be Be O O O O Ho Be Ho O O O O O Be Ho O Ho O Ho Be O Ho Be", "tags": "111101100011101111100011001001100010010001111001001111000110010000110111121221211111212122211222211112121211212212112211112112211122112222221222111111111111111111111111111", "positions_angstrom": [[9.699, 6.54, 13.569], [8.847, 0.305, 12.312], [5.653, 8.91, 10.922], [2.071, 6.833, 9.121], [8.864, 7.868, 6.215], [0.594, -0.024, 11.148], [1.541, 4.595, 11.516], [5.533, 2.681, 6.553], [7.373, 4.471, 5.913], [2.384, 2.802, 8.768], [2.854, 6.233, 12.962], [0.939, 5.643, 8.992], [6.418, 3.052, 12.785], [10.433, 10.126, 8.444], [2.074, 7.157, 10.686], [8.926, 1.042, 9.769], [4.736, 10.046, 10.214], [3.32, 1.732, 9.548], [8.155, 7.904, 9.353], [9.747, 3.645, 5.264], [7.304, 3.575, 8.357], [9.928, 2.061, 5.644], [7.012, 4.195, 13.793], [10.33, 7.719, 14.573], [4.35, 5.27, 8.673], [6.373, 3.944, 7.063], [0.177, 6.688, 12.289], [0.784, 9.171, 7.431], [3.167, 4.187, 8.553], [3.687, 1.764, 13.421], [2.648, 1.262, 12.363], [6.188, 0.344, 5.534], [8.029, 0.079, 7.379], [1.421, 7.861, 8.117], [0.453, 3.539, 10.946], [2.064, 2.247, 7.305], [4.922, 0.519, 7.887], [6.439, 3.442, 9.823], [10.311, 8.581, 6.294], [8.949, 4.845, 6.046], [3.718, 6.763, 8.752], [4.378, 0.533, 14.276], [8.139, 6.632, 13.298], [9.83, 5.33, 9.089], [4.69, 0.917, 9.411], [1.906, 10.106, 6.748], [2.13, 1.106, 6.172], [9.537, 10.404, 10.854], [5.07, 1.144, 6.386], [5.334, 5.141, 7.404], [4.266, 7.151, 12.896], [2.958, 2.772, 14.52], [5.866, 1.935, 9.85], [8.865, 6.484, 9.682], [7.746, 10.481, 5.774], [3.649, 1.097, 5.588], [9.071, 6.394, 5.54], [5.33, 4.658, 9.863], [9.653, 4.245, 10.303], [9.815, 1.931, 7.273], [0.899, 1.515, 5.173], [7.072, 3.481, 11.347], [9.45, 4.824, 7.602], [9.256, 0.728, 8.212], [8.181, 7.773, 7.7], [7.981, 8.925, 5.334], [4.84, 2.762, 12.783], [0.181, 2.449, 12.112], [8.751, 1.072, 5.056], [1.642, 6.164, 11.879], [6.623, 8.13, 9.839], [1.078, 2.792, 9.668], [1.778, 9.156, 19.175], [6.931, 9.072, 23.071], [5.323, 7.62, 17.163], [8.681, 6.487, 21.972], [5.178, 1.236, 21.97], [3.508, 5.148, 19.307], [5.179, 6.485, 21.973], [0.595, 1.251, 14.688], [6.747, 4.962, 19.46], [6.747, 0.893, 17.716], [8.7, 1.934, 17.493], [1.62, 6.075, 15.745], [1.678, 10.366, 23.441], [1.849, 3.782, 19.522], [-0.066, 5.079, 21.493], [1.715, 6.263, 19.849], [-0.07, 9.074, 23.072], [1.679, 6.486, 21.977], [-0.074, 10.328, 21.488], [1.58, 1.085, 19.83], [3.534, 3.819, 17.623], [3.428, 10.323, 21.486], [-0.07, 3.822, 23.074], [6.931, 2.349, 21.682], [1.677, 2.672, 23.497], [3.61, 6.659, 17.893], [8.629, 7.298, 18.033], [3.398, 1.193, 17.899], [8.688, 5.94, 19.744], [8.681, 7.923, 23.499], [10.066, 5.022, 14.161], [5.179, 10.364, 23.442], [6.906, 9.983, 19.222], [-0.069, 7.604, 21.682], [8.916, 3.288, 15.913], [10.094, 3.334, 18.356], [8.678, 10.365, 23.446], [3.439, 10.288, 19.389], [8.681, 1.236, 21.971], [3.43, 9.072, 23.07], [10.348, 10.058, 19.278], [1.679, 7.926, 23.5], [5.225, 0.978, 19.827], [5.182, 5.96, 15.926], [6.932, 10.322, 21.486], [3.429, 7.598, 21.684], [7.251, 3.463, 18.146], [8.646, 8.839, 19.659], [4.948, 9.052, 18.872], [5.164, 2.385, 18.1], [-0.071, 2.356, 21.679], [1.652, 2.374, 18.134], [10.093, 8.724, 17.606], [6.93, 7.599, 21.683], [8.676, 5.114, 23.443], [10.314, 4.874, 16.104], [8.677, 0.927, 19.523], [5.15, 9.238, 15.947], [5.18, 2.672, 23.496], [3.426, 5.071, 21.49], [0.136, 4.9, 19.488], [5.184, 6.228, 19.945], [6.927, 5.073, 21.488], [3.429, 2.349, 21.682], [5.178, 5.113, 23.446], [3.428, 3.82, 23.073], [8.681, 2.673, 23.499], [1.677, 1.238, 21.968], [5.1, 3.75, 19.579], [5.18, 7.923, 23.497], [6.93, 3.82, 23.071], [1.679, 5.115, 23.453], [6.435, 9.673, 12.107], [7.059, 1.622, 13.379], [7.163, 8.647, 17.61], [1.317, 7.495, 15.087], [6.89, 5.779, 13.253], [1.783, 8.723, 15.906], [1.272, 3.311, 16.269], [5.437, 6.117, 13.223], [8.528, 0.708, 15.721], [6.28, 0.644, 15.499], [1.245, 1.124, 11.858], [6.954, 4.632, 16.052], [0.051, 6.053, 17.88], [8.651, 6.056, 16.33], [5.655, 2.694, 16.135], [4.626, 7.792, 11.457], [3.856, 8.288, 13.925], [4.231, 9.485, 14.687], [9.31, 2.139, 13.853], [0.097, 0.857, 17.609], [3.383, 4.751, 15.599], [8.982, 8.985, 10.249], [10.458, 9.883, 15.667], [7.339, 0.284, 12.446], [6.745, 6.204, 17.922], [1.647, 7.548, 17.731], [1.589, 2.338, 15.069]]}, "notes_on_the_results": {"known_limit": "Where our DFT code holds a lanthanide's 4f shell in the core, it uses pslibrary's PAW files with an added f projector. That projector was set by agreement with VASP, so a repeat in VASP isn't wholly independent. "}, "run_times": ["melt and quench of 2 cells with the learned potential PET-MAD, 64 runs (171 atoms): 2,297 to 5,352 s each on 4 vCPUs (AMD EPYC, Intel Xeon).", "r²SCAN relaxation in our DFT code, 128 runs (171 atoms): 134 to 730 s each on 16 vCPUs (AMD EPYC, Intel Xeon).", "HSE06 single point in our DFT code, 4 runs (171 atoms): 404 to 484 s each on 16 vCPUs (AMD EPYC)."]}